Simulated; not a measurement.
{"step": "Ti(NH)Cl2* + H* → Ti(NH)Cl* + HCl*", "face": "TiN(100)", "about": "Part of a network of reactions for the thermal atomic layer deposition of TiN on itself. The slab was cut from the crystal at rev-vdW-DF2's lattice (a = 4.230 Å), and is 6.4 Å thick, with its lowest 50% of atoms held and N and Ti outermost. In rev-vdW-DF2 it had the lowest surface energy of 6 endings with the film's own formula, of 6 low-index faces that aren't polar, each in its smallest cell. In rev-vdW-DF2's tests of this slab with Cl, CO and an adatom, a finer k-mesh than the energies' moved an energy of adsorption by up to 0.03 eV (1.4%), a wider cell (where the site was the same) by 0.010 eV (0.5%), and more held layers by 0.12 eV (6.2%), where the percentages are of those energies' mean size. Its low work function can bring the program's warning of density in the vacuum, but 7.5 Å more vacuum moved the energies of NH₃, NH₂ and Br by under 0.001 eV (0.1% of their binding). Vibrations are taken on a rigid slab, so by the reduced mass the stretch of a bond to one of its N, other than H's, can be a quarter or more too low.", "method": "Plane-wave PAW DFT in our DFT code. rev-vdW-DF2 made the structures and vibrations, from starts that learned potentials proposed, and r²SCAN+rVV10, optB88-vdW and RPBE are single points on those structures. optB88-vdW is close kin to rev-vdW-DF2, so their agreement shows little, and RPBE has no dispersion, so it binds large fragments too weakly. A star marks what is adsorbed. Each fragment is alone in its cell on a clean face, where a film that grows is crowded and rough. Energies are electronic, with no zero-point energy unless they say so. The slab is Ti48N48, with its lowest 48 atoms held, in a cell of 1.07 nm² by 22.5 Å, with a dipole correction. Its k-mesh is 2×2 shifted for structures and 3×3 for energies, which are extrapolated from a Gaussian smearing of 0.2 eV. Each energy had a search for lower electronic states. rev-vdW-DF2's also tested for a magnet, and the other methods have spin only where it found one. Wavenumbers are with the slab held still, so by the reduced mass the stretch of a bond to one of its atoms is too low, by up to about half where that atom is much the lighter. Reactants and products are each at their lowest found, and apart, from runs that aren't among those timed here. Atoms count as bonded within 1.22 times the sum of their covalent radii plus 0.1 Å, and hollows of different stacking aren't told apart.", "search": "The learned potential PET-MAD began 36 scans and 80 guesses with the bonds half made, and refined the lowest. Another learned potential climbed from 32 copies of the lowest tops. DFT tried 1 of the lowest paths, and a lower one may exist. Moves between sites and conformers are taken to be faster than the step. One calculator jumped between all these structures, which is the likely cause of any warning on its trajectory's energy.", "known_errors": ["Against 15 barriers of small molecules on Ru, Rh, Ir and NiAl, derived from measurements (three are those of functionals that match molecular beams, one of them RPBE), the mean absolute error was 0.41 eV (46% of the mean size) in rev-vdW-DF2, 0.50 (55%) in r²SCAN+rVV10, 0.35 (39%) in optB88-vdW and 0.16 (18%) in RPBE. On average rev-vdW-DF2 put the 7 from the gas 0.56 eV (77%) too low, the 5 splittings on the surface 0.29 eV (31%) too low and the 3 recombinations 0.28 eV (22%) too high. In rev-vdW-DF2, 29 differences between them of over 0.2 eV (0.87 on average) were 58% off, and 86% had the right sign. So rev-vdW-DF2 missed our pass mark (0.2 eV and 25%, with differences under 50% off and 85% right in sign). RPBE met it. Trends between faces are barely tested. No measured case had a halogen, a precursor or a large ligand, or was on Mo or a silicide.", "In all 26 whole reactions that were checked against tabulated enthalpies (of metal halides, carbonyls and RuO₄), all four methods put the way from the gaseous precursor to the film too far uphill, by a mean 1.6 to 1.9 eV a molecule (47% to 57% of the mean size). Their spread doesn't show this error, and how it's shared among the steps is unknown.", "A random 162 steps were searched again on PET-MAD alone, about three times as hard and from another seed. In rev-vdW-DF2 its top was over 0.1 eV lower (about 14% of a typical barrier) in 24, and that much higher in 11. Only 10 of the lower ones were converged saddles that lead to the products, and those were at most 0.5 eV lower.", "As a test of the program alone, VASP made r²SCAN+rVV10 single points on the same structures for 1099 steps of smaller fragments without spin. Its barriers differed from our DFT code's by a mean 0.004 eV (0.6% of their mean size), and by at most 0.03."], "outcome": "On the lowest proposed path DFT couldn't converge this step's saddle, so the barrier is only an estimate, which may be too high or too low. The top is no stationary point: DFT relaxed it with its reacting coordinates held where PET-MAD's path was highest, and with springs on any other bond within the adsorbate that was about to part. Its distances from the slab were held too, as a first relaxation slid away from that point or was otherwise unsound. ", "in_rev-vdW-DF2": {"apart": {"Ti(NH)Cl2*": "Ti to 1 N and 4 Ti; Cl to 1 Ti (×2); N to 1 Ti", "H*": "H to 1 Ti", "Ti(NH)Cl*": "Ti to 1 N and 4 Ti; Cl to 1 Ti; N to 1 Ti"}, "at_the_top": {"bonds_to_the_slab_Å": {"Ti1–N(s)": [1.97], "Ti1–Ti(s)": [2.75, 2.83, 3.13, 3.34], "Cl2–Ti(s)": [2.58], "Cl3–Ti(s)": [2.47], "N4–Ti(s)": [2.1], "H6–Ti(s)": [1.71, 1.73, 1.74]}, "own_bonds_Å": {"Ti1–Cl2": 2.33, "Ti1–Cl3": 2.43, "Ti1–N4": 1.82, "N4–H5": 1.02}, "bader_charge_e": -0.92, "bader_charges_e": {"Ti1": 1.69, "Cl2": -0.65, "Cl3": -0.69, "N4": -1.31, "H5": 0.36, "H6": -0.31}, "work_function_eV": {"clean": 3.17, "with_it": 3.87}, "d_band_centre_of_the_bonded_atoms_when_clean_eV": 0.8, "largest_move_of_a_slab_atom_Å": 0.36, "wavenumbers_cm-1": "85 100 105 133 162 172 212 261 304 310 347 388 433 581 743 1548 1726 3426"}}, "notes": ["HCl* has no energy, as it relaxed to Cl* + H*."], "run_times": ["a search for a fragment's poses with the learned potential PET-MAD (101 atoms): 287 s on 16 vCPUs (Intel Xeon).", "a search for a step's saddles with the learned potential PET-MAD (102 atoms): 4,597 s on 16 vCPUs (Intel Xeon).", "rev-vdW-DF2 search for a saddle and its ends in our DFT code, with the learned potential PET-MAD choosing the steps (102 atoms): 10,110 s on 16 vCPUs (Intel Xeon).", "rev-vdW-DF2 relaxation of a slab in our DFT code (96 atoms): 72 s on 16 vCPUs (Intel Xeon).", "rev-vdW-DF2 single point on a slab in our DFT code, with a search for lower electronic states, 3 runs (96 to 102 atoms): 50 to 317 s each on 16 vCPUs (AMD EPYC, Intel Xeon).", "r²SCAN+rVV10 single point on a slab in our DFT code, with a search for lower electronic states, 2 runs (96 to 102 atoms): 131 to 286 s each on 16 vCPUs (AMD EPYC, Intel Xeon).", "optB88-vdW single point on a slab in our DFT code, with a search for lower electronic states, 2 runs (96 to 102 atoms): 75 to 105 s each on 16 vCPUs (Intel Xeon).", "RPBE single point on a slab in our DFT code, with a search for lower electronic states, 2 runs (96 to 102 atoms): 43 to 47 s each on 16 vCPUs (AMD EPYC, Intel Xeon).", "searches for saddles and their ends with a learned potential, and not DFT (102 atoms): 23 s on one shared H100.", "rev-vdW-DF2 relaxation of a held top in our DFT code, with the learned potential PET-MAD choosing the steps (102 atoms): 123 s on 16 vCPUs (Intel Xeon).", "rev-vdW-DF2 force constants of an adsorbate by finite differences in our DFT code (102 atoms): 526 s on 16 vCPUs (Intel Xeon)."]}